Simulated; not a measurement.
{"formula": "SrIn2I8", "space_group": "C2/m", "property": "Bader charges", "method": {"name": "r²SCAN+rVV10, with Bader's analysis of the density", "program": "our DFT code", "known_error": "In our tests on over 100 crystals, our DFT code's and VASP's mean charges of an element differed by 0.01 e in the median, and by about 0.3 e at most, in perchlorates, where our DFT code's match a calculation with all the electrons."}, "notes": ["Sites are numbered by element in the order of the structure's list, and are given only where an element's atoms differ by 0.05 e or more.", "A Bader charge is not an oxidation state: in a salt it's usually smaller, and in an alloy it also counts how the atoms share the space.", "Our own script averages the atoms' charges, and gives any maximum of the density on a bond between two like atoms of a non-metal or metalloid to those atoms.", "The values leave out spin–orbit coupling.", "The remaining notes are on the crystal's structure and ground state.", "The gap of a halide in r²SCAN+rVV10 is typically 25 to 35% too narrow, by our tests.", "With spin–orbit coupling a gap in r²SCAN+rVV10 is usually too narrow, so it needn't be nearer the real one than the gap without."], "caution": "The crystal's structure or ground state is in some doubt; see the notes after the results.", "structure": {"cell": {"a": 15.596, "b": 8.728, "c": 7.303, "beta": 93.88}, "sites": [["Sr", "2a", 0, 0, 0], ["In", "4i", 0.1813, 0, 0.6187], ["I", "4i", 0.1852, 0, 0.2429], ["I", "4i", 0.3444, 0, 0.7637], ["I", "8j", 0.0876, 0.2479, 0.7328]], "relaxed_in": "r²SCAN+rVV10", "starting_structure": "a calculated one from the Open Quantum Materials Database"}, "values": {"mean_charges_e": {"Sr": 1.55, "In": 1.15, "I": -0.48}, "charges_of_unlike_sites_e": {"I1": -0.5, "I2": -0.42, "I3": -0.5}, "mean_basin_volumes_Å3": {"Sr": 20.6, "In": 21.6, "I": 53.3}}, "ground_state": {"method": "r²SCAN+rVV10", "program": "our DFT code", "energy_above_hull_meV_per_atom": 33, "magnetic_order": "none"}, "notes_on_the_results": {"notes": ["The remaining notes are on the crystal's structure and ground state.", "The crystal's relaxation moved far from the starting structure."]}, "run_times": {"this_property": ["Our DFT code, r²SCAN+rVV10 single point with Bader charges (11 atoms, 90 k-points): 14 s on 16 vCPUs (AMD EPYC)."]}}